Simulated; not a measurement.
{"formula": "C12H12N4O7", "space_group": "P2_1", "property": "Bader charges", "method": {"name": "r²SCAN+rVV10, with Bader's analysis of the density", "program": "our DFT code", "known_error": "In our tests on over 100 crystals, our DFT code's and VASP's mean charges of an element differed by 0.01 e in the median, and by about 0.3 e at most, in perchlorates, where our DFT code's match a calculation with all the electrons."}, "notes": ["Sites are numbered by element in the order of the structure's list, and are given only where an element's atoms differ by 0.05 e or more.", "A Bader charge is not an oxidation state: in a salt it's usually smaller, and in an alloy it also counts how the atoms share the space.", "Our own script averages the atoms' charges, and gives any maximum of the density on a bond between two like atoms of a non-metal or metalloid to those atoms.", "The remaining notes are on the crystal's structure and ground state.", "In a crystal of molecules, the gap in r²SCAN+rVV10 was typically 35 to 45% narrower than by G₀W₀ in our tests."], "caution": "The crystal's structure or ground state is in some doubt; see the notes after the results.", "values": {"mean_charges_e": {"C": 0.34, "H": 0.22, "O": -0.82, "N": -0.26}, "charges_of_unlike_sites_e": {"C1": 0.27, "C2": 0.91, "C3": 0.03, "C4": -0.01, "C5": 1.67, "C6": 0.3, "C7": 0.02, "C8": 0.46, "C9": 0.47, "C10": -0.01, "C11": 0.0, "C12": 0.0, "H1": 0.65, "H2": 0.2, "H3": 0.56, "H4": 0.57, "H5": 0.14, "H6": 0.08, "H7": 0.07, "H8": 0.08, "H9": 0.06, "H10": 0.12, "H11": 0.06, "H12": 0.08, "O1": -0.48, "O2": -1.22, "O3": -1.22, "O4": -0.52, "O5": -1.25, "O6": -0.51, "O7": -0.52, "N1": 0.34, "N2": -0.85, "N3": -0.86, "N4": 0.32}, "mean_basin_volumes_Å3": {"C": 9.0, "H": 5.1, "O": 15.9, "N": 9.7}}, "structure": {"cell": {"a": 7.54, "b": 6.126, "c": 13.946, "beta": 92.6}, "sites": [["C", "2a", 0.0309, 0, 0.1874], ["C", "2a", 0.0329, 0.8957, 0.2801], ["C", "2a", 0.1109, 0.1993, 0.1722], ["C", "2a", 0.1321, 0.012, 0.3554], ["C", "2a", 0.1571, 0.9149, 0.4519], ["C", "2a", 0.1955, 0.3056, 0.249], ["C", "2a", 0.2073, 0.2125, 0.3401], ["C", "2a", 0.3652, 0.761, 0.8394], ["C", "2a", 0.3624, 0.6184, 0.6916], ["C", "2a", 0.3866, 0.8072, 0.9437], ["C", "2a", 0.3809, 0.4861, 0.6037], ["C", "2a", 0.4171, 0.5799, 0.7868], ["H", "2a", -0.0156, 0.1853, 0.5983], ["H", "2a", 0.1048, 0.2719, 0.1013], ["H", "2a", 0.2191, 0.0441, 0.7882], ["H", "2a", 0.2483, 0.9025, 0.6263], ["H", "2a", 0.2771, 0.296, 0.3989], ["H", "2a", 0.3284, 0.6766, 0.9852], ["H", "2a", 0.2516, 0.4294, 0.5757], ["H", "2a", 0.3225, 0.9599, 0.9619], ["H", "2a", 0.4402, 0.5813, 0.5472], ["H", "2a", 0.4868, 0.4374, 0.814], ["H", "2a", 0.5277, 0.8164, 0.9653], ["H", "2a", 0.4635, 0.3446, 0.62], ["O", "2a", 0.0149, 0.4648, 0.9755], ["O", "2a", 0.0403, 0.2138, 0.7033], ["O", "2a", 0.0801, 0.7256, 0.4656], ["O", "2a", 0.1661, 0.2546, 0.8856], ["O", "2a", 0.2456, 1.0046, 0.5168], ["O", "2a", 0.272, 0.593, 0.1529], ["O", "2a", 0.3634, 0.5965, 0.3025], ["N", "2a", 0.0544, 0.3987, 0.8961], ["N", "2a", 0.2847, 0.9001, 0.777], ["N", "2a", 0.2802, 0.8127, 0.6885], ["N", "2a", 0.2817, 0.5111, 0.2337]], "relaxed_in": "r²SCAN+rVV10", "starting_structure": "a measured one from the Crystallography Open Database"}, "ground_state": {"method": "r²SCAN+rVV10", "program": "our DFT code", "energy_above_hull_meV_per_atom": 376, "magnetic_order": "none"}, "notes_on_the_results": {"notes": ["The remaining notes are on the crystal's structure and ground state.", "Its volume ends 8% smaller and its cell's a ends 7% shorter than in the measured structure from which it began. The calculation leaves out thermal and zero-point expansion."]}, "run_times": {"this_property": ["Our DFT code, r²SCAN+rVV10 single point with Bader charges (70 atoms, 60 k-points): 65 s on 16 vCPUs (Intel Xeon)."]}}